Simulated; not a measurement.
{"formula": "Ti3SnB", "space_group": "P6_3/mmc", "property": "relaxed structure and formation energy", "method": {"name": "r²SCAN", "program": "dft", "known_error": "On alloys and other crystals with few anions or none in our tests, it missed measured formation enthalpies by 0.05 eV per atom and volumes by 1.5% on average. Its competing phases and elements may have used any of our builds. Put on one zero, their energies agreed within 0.13 meV per atom in nine of ten, but about one magnetic run in fifty ended in another state."}, "notes": ["A learned potential took the relaxation's first steps, and DFT finished it. No distortion of lower symmetry was looked for, except any that an order of spins or orbitals brings, so the crystal may be unstable against one.", "The values with spin–orbit coupling rest on a further run, with no atom moved. All the others leave it out.", "The hull is built from a list of measured and predicted phases of these elements, in the same method. Most of those were relaxed by a learned potential and then loosely by DFT, which in a few left the potential's cell as it was.", "In our tests the cohesive energies of 22 transition metals missed by 0.4 eV per atom on average, and a compound carries its elements' errors in proportion.", "The states at the Fermi level are averaged over about 0.1 eV.", "Our list of phases has no other structure of this formula, so none was compared.", "r²SCAN puts grey tin, the reference for Sn, about 0.1 eV per atom too far below white tin, the metal (against the real difference in Mehl et al., arXiv:2010.07168). So a metal's formation energy can be about 0.1 eV too high for each Sn atom, as our fit to measured intermetallics also finds, with a wide scatter. That changes its energy above the hull only where elemental Sn is a competing phase."], "structure": {"cell": {"a": 6.036, "c": 4.931}, "sites": [["Ti", "6h", 0.8294, 0.6588, 0.25], ["Sn", "2c", "1/3", "2/3", 0.25], ["B", "2a", 0, 0, 0]], "relaxed_in": "r²SCAN", "before_relaxation": {"source": "a calculated one from the Alexandria database", "space_group": "P6_3/mmc", "cell": {"a": 6.061, "c": 4.948}, "sites": [["Ti", "6h", 0.8294, 0.6588, 0.25], ["Sn", "2c", "1/3", "2/3", 0.25], ["B", "2a", 0, 0, 0]]}}, "values": {"formation_energy_eV_per_atom": -0.551, "energy_above_hull_meV_per_atom": 39, "cohesive_energy_eV_per_atom": 5.25, "band_gap_eV": 0.0, "states_at_fermi_level_per_eV_per_atom": 0.43, "unenhanced_sommerfeld_coefficient_mJ_per_K2_per_mol_of_atoms": 1.02, "density_g_per_cm3": 5.83, "volume_Å3_per_atom": 15.56, "magnetic_order": "none", "formation_energy_with_spin_orbit_eV_per_atom": -0.551, "band_gap_with_spin_orbit_eV": 0.0, "states_at_fermi_level_with_spin_orbit_per_eV_per_atom": 0.44, "dimensions_of_bonding": 3, "is_polar": false, "nearest_neighbours_Å": {"Ti–B": 2.17, "Ti–Sn": 3.0}, "neighbours": {"Ti": "2 B at 2.17 Å (69° apart), 8 Ti (2 at 2.95, 4 at 3.04 and 2 at 3.09 Å) and 4 Sn (2 at 3.00 and 2 at 3.02 Å)", "Sn": "12 Ti (6 at 3.00 and 6 at 3.02 Å) [anticuboctahedron]", "B": "6 Ti at 2.17 Å [BTi₆ octahedron]"}, "lowest_mixture_of_other_formulas": [{"formula": "Ti3Sn", "space_group": "Pm-3n", "share_of_atoms": 0.421, "formation_energy_eV_per_atom": -0.344, "structure_is_by_analogy": true}, {"formula": "Ti3B4", "space_group": "Immm", "share_of_atoms": 0.295, "formation_energy_eV_per_atom": -0.993, "structure_is_from": "the Materials Project"}, {"formula": "Ti5Sn3B", "space_group": "P6_3/mcm", "share_of_atoms": 0.284, "formation_energy_eV_per_atom": -0.54, "structure_is_by_analogy": true}], "energy_above_that_mixture_meV_per_atom": 39}, "notes_on_the_results": {"notes": ["The formation energy is relative to ω-Ti (lower in r²SCAN than its usual form), grey Sn and α-rhombohedral B.", "No lower state came from starting with parallel spins."]}, "run_times": {"relaxation_and_ground_state": ["The learned potential PET-MAD, first guess at the structure, which DFT may not use (10 atoms): 12 s on 4 vCPUs (AMD EPYC).", "r²SCAN single point, 5 runs (10 atoms): from 6 s (252 k-points, light settings) to 13 s (640 k-points) on 4 vCPUs (AMD EPYC), summing to 40 s.", "r²SCAN relaxation (10 atoms, 288 k-points, 6 steps): 19 s on 4 vCPUs (AMD EPYC).", "r²SCAN single point with band energies (10 atoms, 392 k-points, bands at 136 k-points): 6 s on 16 vCPUs (AMD EPYC).", "r²SCAN single point with density of states (10 atoms, 150 k-points, 1,200-point k-mesh for the density of states): 12 s on 4 vCPUs (AMD EPYC).", "r²SCAN+SOC single point with density of states (10 atoms, 150 k-points, 1,200-point k-mesh for the density of states): 17 s on 16 vCPUs (AMD EPYC).", "Together these used 12 vCPU-minutes."]}}